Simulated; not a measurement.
{"formula": "AgTeCl6", "space_group": "C2/m", "property": "relaxed structure and formation energy", "method": {"name": "r²SCAN+rVV10", "program": "dft", "known_error": "On layered crystals in our tests, it missed measured formation enthalpies by 0.08 eV per atom and volumes by 1.9% on average. Its competing phases and elements may have used any of our builds. Put on one zero, their energies agreed within 0.13 meV per atom in nine of ten, but about one magnetic run in fifty ended in another state."}, "notes": ["A learned potential took the relaxation's first steps, and DFT finished it. No distortion of lower symmetry was looked for, except any that an order of spins or orbitals brings, so the crystal may be unstable against one.", "The values with spin–orbit coupling rest on a further run, with no atom moved. All the others leave it out.", "The hull is built from a list of measured and predicted phases of these elements, in the same method. Most of those were relaxed by a learned potential and then loosely by DFT, which in a few left the potential's cell as it was.", "In our tests the cohesive energies of 22 transition metals missed by 0.4 eV per atom on average, and a compound carries its elements' errors in proportion.", "The states at the Fermi level are averaged over about 0.1 eV.", "A label such as Cl1 counts that element's sites, in the structure's order.", "The formation energy is relative to fcc Ag, trigonal Te and Cl₂ molecules.", "Our list of phases has no other structure of this formula, so none was compared."], "caution": "Some of these results are doubtful; see the notes after them.", "values": {"formation_energy_eV_per_atom": -0.664, "energy_above_hull_meV_per_atom": 54, "cohesive_energy_eV_per_atom": 2.36, "band_gap_eV": 0.0, "states_at_fermi_level_per_eV_per_atom": 0.36, "unenhanced_sommerfeld_coefficient_mJ_per_K2_per_mol_of_atoms": 0.84, "density_g_per_cm3": 3.62, "volume_Å3_per_atom": 25.7, "magnetic_order": "none", "formation_energy_with_spin_orbit_eV_per_atom": -0.657, "band_gap_with_spin_orbit_eV": 0.0, "states_at_fermi_level_with_spin_orbit_per_eV_per_atom": 0.36, "dimensions_of_bonding": 2, "is_polar": false, "nearest_neighbours_Å": {"Te–Cl": 2.48, "Ag–Cl": 2.55}, "neighbours": {"Ag": "6 Cl (2 at 2.55 and 4 at 2.67 Å) [AgCl₆ octahedron, angles 82 to 98°]", "Te": "6 Cl (2 at 2.48 and 4 at 2.50 Å) [TeCl₆ octahedron]", "Cl1": "1 Te at 2.48 Å and 1 Ag at 2.55 Å (Te–Cl–Ag 177°)", "Cl2": "1 Te at 2.50 Å and 1 Ag at 2.67 Å (Te–Cl–Ag 94°)"}, "lowest_mixture_of_other_formulas": [{"formula": "TeCl4", "space_group": "C2/c", "share_of_atoms": 0.625, "formation_energy_eV_per_atom": -0.803, "structure_is_from": "the Materials Project"}, {"formula": "Ag3Cl5", "space_group": "C2/m", "share_of_atoms": 0.333, "formation_energy_eV_per_atom": -0.621, "structure_is_by_analogy": true}, {"formula": "Cl2", "space_group": "Cmce", "share_of_atoms": 0.042, "formation_energy_eV_per_atom": -0.207, "structure_is_from": "the Materials Project"}], "energy_above_that_mixture_meV_per_atom": 54}, "structure": {"cell": {"a": 6.325, "b": 10.813, "c": 6.255, "beta": 105.99}, "sites": [["Ag", "2a", 0, 0, 0], ["Te", "2d", 0, 0.5, 0.5], ["Cl", "4i", 0.2451, 0, 0.7381], ["Cl", "8j", 0.2266, 0.3373, 0.7431]], "relaxed_in": "r²SCAN+rVV10", "before_relaxation": {"source": "a calculated one from the Alexandria database", "space_group": "C2/m", "cell": {"a": 6.421, "b": 12.307, "c": 6.408, "beta": 106.17}, "sites": [["Ag", "2a", 0, 0, 0], ["Te", "2d", 0, 0.5, 0.5], ["Cl", "4i", 0.2541, 0, 0.7415], ["Cl", "8j", 0.2332, 0.3567, 0.737]]}}, "notes_on_the_results": {"notes": ["Through its 6 Cl, Ag shares edges with 2 Te, and corners with 2 Te. Through its 6 Cl, Te shares edges with 2 Ag, and corners with 2 Ag.", "The strongest bonds, judged by their lengths, form layers, and the shortest contact between those is Cl–Cl at 3.65 Å.", "No lower state came from starting with parallel or opposed spins. The first, coarse run had moments, which died in the relaxation.", "In our runs, under 1% of the halogen-rich crystals that began from a measured structure were metals without moments. So the real crystal may distort, split its valences or take moments, and have a gap, though HSE06 seldom opened one in such a metal's own structure."]}, "run_times": {"relaxation_and_ground_state": ["The learned potential PET-MAD, first guess at the structure, which DFT may not use (8 atoms): 13 s on 4 vCPUs (AMD EPYC).", "r²SCAN+rVV10 single point, 7 runs (8 atoms): from 9 s (160 k-points, light settings) to 12 s (180 k-points, light settings) on 4 vCPUs (Intel Xeon), summing to 73 s.", "r²SCAN+rVV10 single point, 8 runs (spin-polarised, light settings): from 6 s (16 atoms, 80 k-points) to 14 s (16 atoms, 90 k-points) on 16 vCPUs, summing to 73 s.", "r²SCAN+rVV10 relaxation, 3 runs (8 atoms): from 10 s (192 k-points, spin-polarised, 7 steps) to 17 s (8×8×8 k-mesh, 4 steps) on 16 vCPUs, summing to 37 s.", "r²SCAN+rVV10 single point with band energies (8 atoms, 240 k-points, bands at 306 k-points): 9 s on 16 vCPUs (Intel Xeon).", "r²SCAN+rVV10 single point with density of states (8 atoms, 5×5×5 k-mesh, 10×10×10 k-mesh for the density of states): 14 s on 16 vCPUs (Intel Xeon).", "r²SCAN+rVV10+SOC single point with density of states (8 atoms, 5×5×5 k-mesh, 10×10×10 k-mesh for the density of states): 1.8 min on 16 vCPUs (Intel Xeon).", "Together these used 70 vCPU-minutes."]}}